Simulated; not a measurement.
{"formula": "CuIn5Se8", "space_group": "P-42m", "property": "relaxed structure and formation energy", "method": {"name": "r²SCAN+rVV10", "program": "dft", "known_error": "On compounds with a large volume per atom in our tests, it missed measured formation enthalpies by 0.06 eV per atom and volumes by 1.7% on average. Its competing phases and elements may have used one too. Put on one zero, their energies agreed within 0.13 meV per atom in nine of ten, but about one magnetic run in fifty ended in another state."}, "notes": ["A learned potential took the relaxation's first steps, and DFT finished it. No distortion of lower symmetry was looked for, except any that an order of spins or orbitals brings, so the crystal may be unstable against one.", "The hull is built from a list of measured and predicted phases of these elements, in the same method. Most of those were relaxed by a learned potential and then loosely by DFT, which in a few left the potential's cell as it was.", "In our tests the cohesive energies of 22 transition metals missed by 0.4 eV per atom on average, and a compound carries its elements' errors in proportion.", "A label such as In1 counts that element's sites, in the structure's order.", "The formation energy is relative to fcc Cu, fcc In and trigonal Se.", "The relaxed crystal is itself among the listed phases, one from the Materials Project.", "r²SCAN+rVV10 puts Cu's and Ag's filled d levels too high, so such a compound's gap is typically 0.6 to 1.1 eV too narrow, and can close."], "caution": "Some of these results are doubtful; see the notes after them.", "values": {"formation_energy_eV_per_atom": -0.634, "energy_above_hull_meV_per_atom": 1, "cohesive_energy_eV_per_atom": 3.42, "band_gap_eV": 0.48, "gap_is_direct": true, "least_direct_gap_eV": 0.48, "density_g_per_cm3": 5.48, "volume_Å3_per_atom": 27.47, "magnetic_order": "none", "dimensions_of_bonding": 3, "is_polar": false, "nearest_neighbours_Å": {"Cu–Se": 2.43, "In–Se": 2.56}, "neighbours": {"Cu": "4 Se at 2.43 Å [CuSe₄ tetrahedron, angles 104 to 121°]", "In1": "4 Se at 2.60 Å [InSe₄ tetrahedron, angles 105 to 118°]", "In2": "4 Se (2 at 2.56 and 2 at 2.66 Å) [InSe₄ tetrahedron, angles 101 to 115°]", "Se1": "3 In (1 at 2.60 and 2 at 2.66 Å)", "Se2": "1 Cu at 2.43 Å and 2 In at 2.56 Å"}, "shortest_distances_of_other_pairs_Å": {"Cu–In": 3.98}, "lowest_mixture_of_other_formulas": [{"formula": "In2Se3", "space_group": "I4_1/amd", "share_of_atoms": 0.714, "formation_energy_eV_per_atom": -0.674, "structure_is_by_analogy": true}, {"formula": "CuInSe2", "space_group": "I-42d", "share_of_atoms": 0.286, "formation_energy_eV_per_atom": -0.537, "structure_is_from": "the Materials Project"}], "energy_above_that_mixture_meV_per_atom": 1}, "measured": ["Measured on CuIn5Se8 (P-42m): band gap 1.32 eV (film)."], "structure": {"cell": {"a": 5.78, "c": 11.51}, "sites": [["Cu", "1a", 0, 0, 0], ["In", "1b", 0.5, 0.5, 0.5], ["In", "4m", 0, 0.5, 0.2378], ["Se", "4n", 0.2263, 0.2263, 0.3842], ["Se", "4n", 0.2583, 0.2583, 0.8963]], "relaxed_in": "r²SCAN+rVV10", "before_relaxation": {"source": "a calculated one from the Materials Project", "space_group": "P-42m", "cell": {"a": 5.825, "c": 11.638}, "sites": [["Cu", "1a", 0, 0, 0], ["In", "1b", 0.5, 0.5, 0.5], ["In", "4m", 0, 0.5, 0.2379], ["Se", "4n", 0.2299, 0.2299, 0.3826], ["Se", "4n", 0.255, 0.255, 0.8944]]}}, "notes_on_the_results": {"notes": ["With a gap as narrow as this crystal's, r²SCAN+rVV10 can put the wrong valley lowest, as it does in Ge.", "Through its 4 Se, Cu shares corners with 8 In. Through its 4 Se, In1 shares corners with 8 In (In–Se–In 105°). Through its 4 Se, In2 shares corners with 2 Cu and 6 In (In–Se–In 101 to 106°).", "Another structure of this formula, one built by analogy with a form of AgIn₅Se₈, in space group C2, lies 4 meV per atom below the crystal, which counts as a tie, and has nearly the same volume.", "No moments survive from a start with parallel spins.", "The band gap is direct, at Γ."]}, "run_times": {"relaxation_and_ground_state": ["The learned potential PET-MAD, first guess at the structure, which DFT may not use (14 atoms): 12 s on 4 vCPUs (AMD EPYC).", "r²SCAN+rVV10 single point, 3 runs (14 atoms): from 24 s (32 k-points, spin-polarised) to 34 s (128 k-points) on 4 vCPUs (AMD EPYC), summing to 89 s.", "r²SCAN+rVV10 relaxation (14 atoms, 75 k-points, 6 steps): 20 s on 16 vCPUs (AMD EPYC).", "r²SCAN+rVV10 single point with band energies, 2 runs (14 atoms, 64 k-points): 14 s (bands at 27 k-points) and 24 s (bands at 58 k-points) on 16 vCPUs (AMD EPYC).", "Together these used 22 vCPU-minutes."]}}